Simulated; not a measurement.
{"formula": "SrW4O12", "space_group": "Im-3m", "property": "relaxed structure and formation energy", "method": {"name": "r²SCAN+U (U = 3 eV on W)", "program": "dft", "known_error": "On oxides and halides with a U in our tests, it missed measured formation enthalpies by 0.03 eV per atom and volumes by 1% on average."}, "notes": ["A learned potential took the relaxation's first steps, and DFT finished it. No distortion of lower symmetry was looked for, except any that an order of spins or orbitals brings, so the crystal may be unstable against one.", "The values with spin–orbit coupling rest on a further run, with no atom moved and the spins started along c. All the others leave it out.", "The hull is built from a list of measured and predicted phases of these elements, in the same method. Most of those were relaxed by a learned potential and then loosely by DFT, which in a few left the potential's cell as it was.", "The energies of the metals with a U, and of O₂, F₂ and Cl₂, each have a shift that is fitted to measured formation enthalpies.", "The states at the Fermi level are averaged over about 0.1 eV.", "The formation energy is relative to fcc Sr (ferromagnetic in r²SCAN+U, unlike the real metal; the moments lower it by about 8 meV per atom), W's fitted energy and O₂'s fitted energy.", "Our list of phases has no other structure of this formula, so none was compared.", "The formation energy isn't corrected for spin–orbit coupling.", "r²SCAN+U can choose the wrong magnetic order, or give one to a crystal that really has none."], "caution": "Some of these results are doubtful; see the notes after them.", "values": {"formation_energy_eV_per_atom": -2.365, "energy_above_hull_meV_per_atom": 32, "band_gap_eV": 0.0, "states_at_fermi_level_per_eV_per_atom": 0.17, "unenhanced_sommerfeld_coefficient_mJ_per_K2_per_mol_of_atoms": 0.39, "density_g_per_cm3": 7.41, "volume_Å3_per_atom": 13.38, "magnetic_order": "ferromagnetic", "kind_of_order_is_decided_in_this_method": false, "net_moment_μB_per_formula_unit": 0.44, "band_gap_with_spin_orbit_eV": 0.0, "states_at_fermi_level_with_spin_orbit_per_eV_per_atom": 0.16, "dimensions_of_bonding": 3, "is_polar": false, "nearest_neighbours_Å": {"W–O": 1.92, "Sr–O": 2.68}, "neighbours": {"Sr": "12 O at 2.68 Å [SrO₁₂ cuboctahedron]", "W": "6 O at 1.92 Å [WO₆ octahedron]", "O": "2 W at 1.92 Å (178° apart) and 1 Sr at 2.68 Å"}, "shortest_distances_of_other_pairs_Å": {"Sr–W": 3.33, "W–W": 3.85}, "lowest_mixture_of_other_formulas": [{"formula": "W17O47", "space_group": "P2/m", "share_of_atoms": 0.579, "formation_energy_eV_per_atom": -2.182, "structure_is_from": "the Materials Project"}, {"formula": "SrWO4", "space_group": "I4_1/a", "share_of_atoms": 0.353, "formation_energy_eV_per_atom": -2.828, "structure_is_from": "the Materials Project"}, {"formula": "WO2", "space_group": "P4_2/mnm", "share_of_atoms": 0.068, "formation_energy_eV_per_atom": -1.988, "structure_is_from": "the Materials Project"}], "energy_above_that_mixture_meV_per_atom": 32}, "structure": {"cell": {"a": 7.691}, "sites": [["Sr", "2a", 0, 0, 0], ["W", "8c", 0.25, 0.25, 0.25], ["O", "24h", 0, 0.2463, 0.2463]], "relaxed_in": "r²SCAN+U (U = 3 eV on W)", "before_relaxation": {"source": "a calculated one from the Alexandria database", "space_group": "Im-3m", "cell": {"a": 7.825}, "sites": [["Sr", "2a", 0, 0, 0], ["W", "8c", 0.25, 0.25, 0.25], ["O", "24h", 0, 0.2459, 0.2459]]}}, "notes_on_the_results": {"notes": ["One compound that might be among its lowest competing phases, W₈O₂₁ (from the Materials Project, space group Pbam, with 116 atoms in its primitive cell), went uncalculated, so the energy above the hull may be too low.", "Its moments are too faint for the states to be ranked, so the kind of order isn't decided.", "The relaxed crystal is itself among the listed phases, one from Alexandria.", "Occupations of the d shells' natural orbitals, out of 1 for each spin, with U = 3 eV on W: W, majority 0.42, 0.39 × 2, 0.36 × 2 and minority 0.38, 0.36 × 2, 0.34 × 2.", "Its Fermi level lies about 1.3 eV above a gap of about 1.0 eV, with 2 electrons between them for every 17 atoms.", "The crystal comes out as a metal with its U, which suits insulators: a U favours moments, and an order of charges or orbitals that would open a gap can be missed.", "The moments vanish in a run with spin–orbit coupling, so the magnetic order that is given may exist only without it."]}, "run_times": {"relaxation_and_ground_state": ["The learned potential PET-MAD, first guess at the structure, which DFT may not use (17 atoms): 13 s on 4 vCPUs (AMD EPYC).", "r²SCAN+U single point, 8 runs: from 7 s (17 atoms, 5×5×5 k-mesh, light settings) to 77 s (17 atoms, 5×5×5 k-mesh, spin-polarised, light settings) on 4 vCPUs (AMD EPYC), summing to 3.9 min.", "r²SCAN+U single point, 4 runs (spin-polarised): from 14 s (17 atoms, 5×5×5 k-mesh, light settings) to 34 s (17 atoms, 10×10×10 k-mesh) on 16 vCPUs (AMD EPYC), summing to 95 s.", "r²SCAN+U search for the lowest filling of the orbitals (17 atoms, 3×3×3 k-mesh, spin-polarised, light settings): 24 s on 4 vCPUs (AMD EPYC).", "r²SCAN+U relaxation (17 atoms, 6×6×6 k-mesh, spin-polarised, 4 steps): 29 s on 16 vCPUs (AMD EPYC).", "r²SCAN+U single point with band energies (17 atoms, 10×10×10 k-mesh, bands at 50 k-points, spin-polarised): 25 s on 16 vCPUs (AMD EPYC).", "r²SCAN+U single point with density of states, 2 runs (17 atoms, 5×5×5 k-mesh, 10×10×10 k-mesh for the density of states, spin-polarised): 17 to 45 s each on 16 vCPUs (AMD EPYC).", "r²SCAN+U+SOC single point with density of states (17 atoms, 5×5×5 k-mesh, 10×10×10 k-mesh for the density of states): 2.1 min on 16 vCPUs (AMD EPYC).", "Together these used 1.8 vCPU-hours."]}}